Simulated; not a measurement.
{"molecule": "RuOF3", "what": "The cross section and rate for the ionisation of trifluorooxoruthenium by electrons, with its polarisability, in the gas", "formula": "F3ORu", "about": "Each species is calculated as one molecule in vacuum, in its lowest form found. Molecules are chosen to fill series, and some have never been made.", "series": ["The ions of MOF3, in the gas", "The ions of Ru(O)X3, in the gas", "The ions of RuOFₙ, in the gas"], "method": {"structure": "The lowest form found of the neutral, a doublet, from starts that the learned potential OrbMol-v2 proposed. It was relaxed in ωB97X-D3(BJ), in PySCF.", "cross_section": "The binary-encounter-Bethe (BEB) model of Kim and Rudd (Phys. Rev. A 50, 3954), a formula with no fitted constant, on the binding and kinetic energies of Hartree–Fock orbitals from PySCF 2.15.1. Those are in def2-TZVP. The level with the largest share (95%) of the orbital that ωB97X-D3(BJ)'s ion lacks is moved to ωB97M-V's vertical ionisation energy, as is any that lies above that, and the others keep Hartree–Fock's energies, which are often too deep. The rates depend strongly on those levels, so they're rougher than the peak. It's the total over all the ions that a collision gives, but leaves out excitation followed by autoionisation. Orbitals of like energies are listed together. Atoms beyond Ne have that basis uncontracted, and SBKJC core potentials, after Huo and Kim (Chem. Phys. Lett. 319, 576). Ionisation from those cores is left out.", "on_G₀W₀'s_levels": "The same sum, on ωB97X-D3(BJ)'s orbitals in that basis, with their binding energies from PySCF's G₀W₀ (density-fitted, by analytic continuation), and with no level moved. Each estimates a band of the photoelectron spectrum, without spin–orbit coupling, though beyond about 20 eV a real band often breaks up into satellites. Levels that DFT puts deeper than 40 eV only keep DFT's energies, and are marked so. A level's make-up is Löwdin's, in the free atoms' orbitals. Each spin has levels of its own, which only roughly stand for the ion's multiplets.", "dipole_and_polarisability": "ωB97M-V without its VV10 term, in PySCF, with all electrons in x2c-TZVPPall and diffuse functions. The polarisability is the electronic part alone, from the dipole in small static fields."}, "checks_against_measurements": ["On 1 measured peak cross section of a transition metal's compound, BEB on Hartree–Fock's levels is off by 0.30 Å² (2.0%), but that is too few to judge. BEB on G₀W₀'s levels is off by 9.7%.", "The rates, and the cross sections away from the peak, aren't checked.", "On 23 measured first photoelectron bands of transition metals' compounds (mostly closed shells), G₀W₀ is off by a mean of 0.25 eV (2.6%) and at most 0.7 eV, which passes the limit of 5% that was set beforehand. Their deeper levels aren't checked.", "On 16 measured polarisabilities (of hydrides, halides, three metallocenes and OsO4), ωB97M-V is off by a mean of 0.31 Å³ (3.6%), which passes the limit of 6% that was set beforehand, as do its trends. It had no case like this one, so this counts as unchecked."], "doubts": ["Some of these results are doubtful; see the notes after them."], "vertical_ionisation_energy_eV": {"ωB97M-V": 11.5, "PBE0-D3(BJ)": 11.2, "r²SCAN-D4": 10.65, "B2GP-PLYP-D3(BJ)": 11.06, "CCSD(T)": 11.17}, "Hartree–Fock_orbitals_[binding_eV,kinetic_eV,electrons]": [[14.6, 90.1, 1, "moved to the ionisation energy"], [14.7, 90.9, 1], [15.0, 92.1, 1], [15.2, 72.2, 1], [16.8, 76.3, 2], [17.2, 85.0, 3], [17.6, 81.8, 5], [18.2, 80.6, 3], [18.7, 76.9, 1], [19.9, 73.8, 3], [20.2, 69.5, 2], [20.7, 72.8, 2], [21.6, 67.2, 1], [22.4, 65.8, 1], [36.3, 83.3, 1], [39.6, 88.1, 1], [42.3, 106.6, 4], [42.8, 106.0, 2], [66.5, 60.9, 3], [67.7, 60.1, 3], [94.6, 37.6, 2], [564.5, 794.6, 2], [715.5, 1013.4, 6]], "BEB_cross_section_Å²": {"12 eV": 0.0114, "15 eV": 0.0874, "20 eV": 0.73, "30 eV": 3.05, "50 eV": 5.69, "70 eV": 6.86, "100 eV": 7.5, "200 eV": 7.06, "500 eV": 4.75, "1000 eV": 3.05}, "its_peak": {"eV": 120, "Å²": 7.58}, "BEB_rate_coefficient_for_Maxwellian_electrons_m³_per_s": {"kT = 2 eV": {"value": 2e-17, "with_the_methods'_highest_and_lowest_ionisation_energies": [2e-17, 2.8e-17]}, "kT = 3 eV": {"value": 2.9e-16, "with_the_methods'_highest_and_lowest_ionisation_energies": [2.9e-16, 3.4e-16]}, "kT = 5 eV": {"value": 3.4e-15, "with_the_methods'_highest_and_lowest_ionisation_energies": [3.4e-15, 3.6e-15]}, "kT = 10 eV": {"value": 2.9e-14, "with_the_methods'_highest_and_lowest_ionisation_energies": [2.9e-14, 2.9e-14]}}, "on_G₀W₀'s_levels": {"G₀W₀_levels_[binding_eV,kinetic_eV,electrons,make-up]": [[11.4, 90.4, 1, "55% Ru 4d, 39% F 2p"], [11.7, 90.2, 2, "49% Ru 4d, 36% F 2p"], [14.5, 86.3, 2, "88% F 2p"], [14.8, 84.2, 4, "80% F 2p"], [15.2, 79.6, 4, "73% F 2p, 24% O 2p"], [15.6, 80.9, 3, "83% F 2p"], [15.8, 82.8, 1, "93% F 2p"], [16.7, 72.8, 2, "60% F 2p, 34% Ru 4d"], [17.2, 74.8, 2, "58% F 2p, 39% Ru 4d"], [17.5, 71.2, 1, "40% F 2p, 37% Ru 4d"], [17.7, 70.9, 1, "35% O 2p, 34% Ru 4d"], [18.0, 71.1, 1, "38% F 2p, 37% Ru 4d"], [18.1, 69.1, 3, "41% Ru 4d, 29% O 2p"], [31.4, 86.6, 2, "82% O 2s"], [36.3, 107.7, 6, "93% F 2s"], [58.3, 60.8, 4, "98% Ru 4p", "DFT's"], [59.9, 59.9, 2, "96% Ru 4p", "DFT's"], [82.3, 37.6, 2, "97% Ru 4s", "DFT's"], [526.8, 793.9, 2, "100% O 1s", "DFT's"], [674.2, 1012.9, 6, "100% F 1s", "DFT's"]], "BEB_cross_section_Å²": {"12 eV": 0.0273, "15 eV": 0.266, "20 eV": 1.77, "30 eV": 4.67, "50 eV": 7.7, "70 eV": 8.96, "100 eV": 9.53, "200 eV": 8.69, "500 eV": 5.72, "1000 eV": 3.64}, "its_peak": {"eV": 110, "Å²": 9.56}, "BEB_rate_coefficient_for_Maxwellian_electrons_m³_per_s": {"kT = 2 eV": 5.3e-17, "kT = 3 eV": 6.7e-16, "kT = 5 eV": 6.4e-15, "kT = 10 eV": 4.5e-14}, "agreement": "Its first level, at 11.40 eV, is 1% below ωB97M-V's vertical ionisation energy without its spin–orbit shift. Its peak is 26% above that on Hartree–Fock's levels, and its rate at kT = 3 eV is 129% above theirs."}, "in_ωB97M-V": {"dipole_moment_D": 2.42, "mean_polarisability_Å³": 6.15}, "atoms_in_ωB97X-D3(BJ)_Å": "Ru 0.000 0.000 0.000; O -1.495 -0.592 0.087; F 0.938 0.471 1.504; F 0.531 1.075 -1.388; F 1.238 -1.292 -0.446", "notes_on_the_results": {"doubts": ["CCSD(T) is unsure, since its triples move it by 0.61 eV for the vertical ionisation energy."]}, "run_times": ["ωB97X-D3(BJ) relaxations of a neutral species, with its vibrations, and its single points in four functionals and with spin–orbit coupling, and its ions at that structure, its Hartree–Fock orbitals and its dipole in small fields, in PySCF (5 atoms): 1,130 s on 4 vCPUs (AMD EPYC).", "ωB97X-D3(BJ) single points of a neutral and its cation, with the neutral's Hartree–Fock orbitals and G0W0 levels, in PySCF (5 atoms): 83 s on 4 vCPUs (Intel Xeon)."]}